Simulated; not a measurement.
{"formula": "C5H11F3N2", "space_group": "P-1", "property": "spin–orbit splittings at the band edges", "method": {"name": "r²SCAN with spin–orbit coupling", "program": "dft", "known_error": "In our tests on 11 semiconductors with no atom heavier than tellurium, r²SCAN's split-off energies were typically 5% under the measured ones (in Carrier and Wei, arXiv:cond-mat/0403409), while its gaps are usually too narrow, and its spin splittings have had only one test against measurement (Sakano et al., arXiv:1205.3005)."}, "notes": ["The bands, and so the gap, were made self-consistent with spin–orbit coupling, with no atom moved.", "The crystal has an inversion, which with time reversal keeps every level twofold, so no band's spins are split.", "Coordinates of k are in the reciprocal axes of the conventional cell.", "The remaining notes are on the crystal's structure and ground state.", "In a crystal of molecules, the gap in r²SCAN+rVV10 was typically 35 to 45% narrower than by G₀W₀ in our tests."], "caution": "The crystal's structure or ground state is in some doubt; see the notes after the results.", "structure": {"cell": {"a": 6.925, "b": 8, "c": 8.05, "alpha": 101.41, "beta": 112.71, "gamma": 112.95}, "sites": [["C", "2i", 0.0025, 0.1189, 0.2251], ["C", "2i", 0.1731, 0.3738, 0.5547], ["C", "2i", 0.2358, 0.4914, 0.3426], ["C", "2i", 0.3472, 0.6488, 0.5162], ["C", "2i", 0.404, 0.6894, 0.8531], ["H", "2i", 0.0971, 0.9812, 0.7258], ["H", "2i", 0.1064, 0.7721, 0.1538], ["H", "2i", 0.1209, 0.8932, 0.917], ["H", "2i", 0.1362, 0.0843, 0.2155], ["H", "2i", 0.1106, 0.2735, 0.6188], ["H", "2i", 0.2184, 0.483, 0.2017], ["H", "2i", 0.2745, 0.6173, 0.8967], ["H", "2i", 0.4348, 0.8371, 0.869], ["H", "2i", 0.4512, 0.8068, 0.5593], ["H", "2i", 0.4229, 0.2992, 0.0558], ["H", "2i", 0.457, 0.0884, 0.6746], ["N", "2i", 0.129, 0.3221, 0.3703], ["N", "2i", 0.3055, 0.5722, 0.6458], ["F", "2i", 0.0713, 0.311, 0.8877], ["F", "2i", 0.331, 0.8817, 0.1903], ["F", "2i", 0.2933, 0.0579, 0.5722]], "relaxed_in": "r²SCAN+rVV10", "starting_structure": "a measured one from the Crystallography Open Database"}, "values": {"r²SCAN_gap_without_the_coupling_eV": 4.96, "r²SCAN_gap_with_the_coupling_eV": 4.96, "valence_top_at": "zone-boundary point k = (0, 0.5, −0.5)", "conduction_bottom_at": "zone-boundary point k = (0, 0.5, 0)", "valence_spin_splitting_meV": 0, "valence_spin_splitting_coefficient_α_eV_Å": 0, "conduction_spin_splitting_meV": 0, "conduction_spin_splitting_coefficient_α_eV_Å": 0}, "ground_state": {"method": "r²SCAN+rVV10", "program": "dft", "energy_above_hull_meV_per_atom": 186, "magnetic_order": "none"}, "notes_on_the_results": {"notes": ["Without the coupling, neither edge is a threefold level that lies clear of the other bands, so no split-off energy is given.", "The remaining notes are on the crystal's structure and ground state.", "The crystal's relaxation moved far from the starting structure.", "Its volume ends 8% smaller than in the measured structure from which it began. The calculation leaves out thermal and zero-point expansion."]}, "run_times": {"this_property": ["r²SCAN single point, 2 runs (42 atoms): 11 s (36 k-points) and 13 s (120 k-points) on 16 vCPUs (Intel Xeon).", "r²SCAN single point with band energies, 3 runs (42 atoms, 36 k-points): from 6 s (bands at 45 k-points) to 10 s (bands at 30 k-points) on 16 vCPUs, summing to 23 s.", "r²SCAN+SOC single point with band energies (42 atoms, 36 k-points, with a search for the band edges over many further k-points): 29 s on 16 vCPUs (Intel Xeon).", "Together these used 20 vCPU-minutes."]}}